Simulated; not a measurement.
{"formula": "ZrI2", "space_group": "P2_1/m", "property": "point defect", "of": {"defect": "Br on I's site", "site": ["I", "2e", 0.3877, 0.25, 0.8533]}, "method": {"name": "HSE06 supercell at one k-point, with the atoms held where r²SCAN+rVV10 left them after a search in PBEsol, and corrected for its size", "program": "VASP 6.6.1, with our DFT code for the band gap and the permittivities, and pydefect 0.10.1 for the correction"}, "notes": ["VASP then ran HSE06 on one of the defect's structures and on the perfect cell, with the atoms held. Those are the states that were stable in r²SCAN or might become so, and the hybrid hasn't tested any other charge. The valence-band top is the perfect cell's highest level, moved by r²SCAN's step from its k-point to the true top, and the gap of 0.7 eV is HSE06's by our DFT code. These values leave out spin–orbit coupling, which hardly changes the ground state's gap.", "An electron that might trap itself beside it wasn't sought. Only the nearest neighbours are listed, so longer bonds may be left out."], "caution": "The crystal's structure or ground state is in some doubt; see the notes after the results.", "values": {"host_band_gap_eV": 0.65, "stable_charges": [0], "transition_levels": []}, "structure": {"cell": {"a": 6.863, "b": 3.75, "c": 15.07, "beta": 95.69}, "sites": [["Zr", "2e", 0.1866, 0.25, 0.497], ["Zr", "2e", 0.6877, 0.25, 0.0034], ["I", "2e", 0.1032, 0.25, 0.1092], ["I", "2e", 0.3877, 0.25, 0.8533], ["I", "2e", 0.5547, 0.25, 0.3908], ["I", "2e", 0.9494, 0.25, 0.6466]], "relaxed_in": "r²SCAN+rVV10", "starting_structure": "a measured one from the Crystallography Open Database"}, "ground_state": {"method": "r²SCAN+rVV10", "program": "our DFT code", "energy_above_hull_meV_per_atom": 0, "magnetic_order": "none"}, "notes_on_the_results": {"notes": ["Charges from +2 to −2 were calculated, in a supercell of 48 atoms whose images lie 10.2 Å apart. There, at one mean-value k-point, away from Γ, VASP relaxed 17 defect structures with PBEsol, and then, with r²SCAN+rVV10, the best at each charge that the defect held. A relaxation stops, often at its first step in the second functional, once it is predicted to gain under 4 meV more in the first or 8 meV in the second, and that gain is counted. One that runs out of steps may have up to 50 meV left. The size correction (after Kumagai and Oba) uses a static permittivity taken as 5 to 25 by axis. In our DFT code's perturbation theory with r²SCAN a polar vibration is too near zero in frequency to fix the permittivity, and that vibration is taken as real and very soft. That functional gives this crystal a direct gap of only 0.40 eV, so the permittivity is a rough one, from a coarse k-mesh that avoids the points of high symmetry. Of three sites it is on the one that is lowest at a charge of 0, by 0.00 and 0.00 eV in PBEsol. Its other charges were started only there, and on another site its levels may differ. Of the four sites that I has, only three were calculated.", "The defect is neutral at every Fermi level, with no level found in the gap. No positive state was found to be stable in the gap. No negative state was found to be stable in the gap.", "Counting from the valence-band top, the study from r²SCAN+rVV10's energies, in the same gap, has no level in the gap.", "At a charge of 0, it has 3 Zr at 2.76 Å, where I had 3 Zr at 2.90 to 2.94 Å.", "The remaining notes are on the crystal's structure and ground state.", "In r²SCAN+rVV10, a gap as narrow as this crystal's is often half the real one, or less."], "on_the_method": {"known_error": "This sort of defect wasn't checked systematically, but donors' levels deeper than 0.1 eV were 0.3 eV from measured ones on average, and anion vacancies' 0.5 eV."}}, "run_times": {"this_property": ["Our DFT code, r²SCAN single point, 2 runs (12 atoms): 16 s (24 k-points) and 30 s (100 k-points) on 4 vCPUs (AMD EPYC).", "Our DFT code, r²SCAN single point with band energies (12 atoms, 60 k-points, bands at 126 k-points): 21 s on 16 vCPUs (AMD EPYC).", "Our DFT code, r²SCAN single point with band energies, 2 runs (12 atoms, 60 k-points): 29 s (bands at 24 k-points) and 29 s (bands at 15 k-points) on 4 vCPUs (AMD EPYC).", "Our DFT code, HSE06 single point with band energies, 3 runs (12 atoms, 40 k-points): from 3.2 min (bands at 9 k-points) to 3.4 min (bands at 8 k-points) on 32 vCPUs (AMD EPYC), summing to 9.8 min.", "Our DFT code, r²SCAN single point with band energies (12 atoms, 70 k-points, bands at 4 k-points): 17 s on 4 vCPUs (AMD EPYC).", "Our DFT code, r²SCAN DFPT permittivity and Born charges with their ground state (12 atoms, 24 k-points): 4.2 min on 16 vCPUs (AMD EPYC).", "Our DFT code, r²SCAN DFPT Γ-point phonons with their ground state (12 atoms, 24 k-points): 13 min on 16 vCPUs (AMD EPYC).", "pydefect, finite-size charge corrections, 12 runs: 2 to 3 s each on 4 vCPUs, summing to 25 s.", "Its runs, timed or not, include those on the perfect crystal, and the semilocal search for the defect's structures."]}}